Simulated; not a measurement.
{"formula": "Mg3Hf2ZrN6", "space_group": "C2/m", "property": "phonon spectrum", "method": {"name": "harmonic phonons by finite displacements in r²SCAN", "program": "The DFT code for the forces and phonopy 4.13 for the interpolation, with our own scripts for the force constants and sums", "known_error": "In our tests of r²SCAN on insulators without moments, the highest optical frequency at Γ, without any longitudinal shift, was typically 1.3% from the measured one (91 crystals) and the entropy at 298 K 1.2% (62), with nine in ten within about 6 and 4%, but one soft polar mode was 30% too low."}, "notes": ["The force constants are from frozen waves at 6 distinct wavevectors, on a superlattice that is at least 10 Å across.", "The LO–TO splitting is from Born charges and ε∞ found by perturbation theory with r²SCAN.", "The optical frequencies at Γ are without the shift of the longitudinal modes.", "The sums over the modes are given whether or not the crystal survives to each temperature, and leave out anharmonicity and thermal expansion.", "An instability between the calculated wavevectors could be missed, as could a weak one to a uniform strain.", "The Debye temperature is that of a Debye spectrum with the same mean frequency, and can lie far from the usual one, which rests on the sound waves.", "The dispersion's lines are in the reciprocal axes of the conventional cell, and run from Γ up to the wave that doubles the primitive cell. A point with * is interpolated, which is least sure for the lowest branches, and can make a real mode imaginary. At ζ = 0 the longitudinal modes have their shift for that direction.", "Wavevectors q are in the reciprocal axes of the conventional cell. After ≡ comes the shortest equivalent one.", "The values leave out spin–orbit coupling.", "The remaining notes are on the crystal's structure and ground state.", "The gap in r²SCAN is typically 20 to 30% too narrow, by our tests."], "values": {"has_imaginary_modes": false, "highest_frequency_cm-1": 680, "optical_frequencies_at_gamma_cm-1": [102, 123, 156, 156, 194, 198, 238, 242, 296, 296, 297, 300, 307, 313, 314, 325, 337, 430, 450, 455, 481, 481, 484, 485, 507, 509, 526, 532, 539, 540, 634, 640, 655], "highest_longitudinal_frequency_at_gamma_cm-1": 676, "frequencies_at_zone_boundary_cm-1": {"q = (0, 0, 1/2)": [67, 67, 102, 114, 175, 191, 192, 194, 199, 234, 246, 287, 288, 298, 299, 303, 313, 317, 324, 385, 452, 458, 478, 478, 479, 480, 517, 518, 520, 522, 540, 542, 634, 640, 646, 680], "q = (1, 0, 0) ≡ (0, 1, 0)": [90, 94, 113, 122, 126, 150, 192, 223, 227, 234, 243, 249, 269, 274, 315, 335, 348, 369, 393, 394, 399, 409, 415, 449, 453, 464, 487, 487, 522, 523, 580, 594, 598, 663, 667, 673], "q = (1/2, 1/2, 1/2)": [97, 111, 121, 121, 130, 146, 177, 209, 232, 234, 240, 251, 280, 290, 316, 336, 345, 369, 396, 401, 406, 413, 415, 449, 453, 464, 472, 473, 480, 481, 580, 615, 617, 653, 660, 667], "q = (1/2, 1/2, 0)": [98, 108, 124, 127, 128, 154, 187, 221, 226, 236, 246, 273, 280, 292, 305, 329, 336, 347, 393, 394, 395, 399, 409, 465, 483, 484, 485, 507, 508, 542, 549, 602, 605, 655, 661, 669], "q = (1, 0, 1/2) ≡ (0, 1, 1/2)": [115, 118, 121, 126, 133, 157, 172, 204, 235, 236, 246, 282, 287, 298, 305, 329, 336, 345, 395, 407, 412, 414, 418, 444, 450, 465, 476, 476, 484, 542, 549, 622, 624, 648, 655, 656]}, "dispersion_cm-1": {"(ζ, 0, 0)": {"ζ = 0": [0, 0, 0, 102, 123, 156, 181, 194, 198, 239, 242, 296, 297, 300, 306, 313, 314, 324, 334, 430, 450, 455, 481, 481, 484, 485, 507, 509, 526, 532, 539, 540, 634, 640, 655, 675], "ζ = 1/2*": [95, 97, 115, 133, 135, 151, 193, 214, 229, 234, 258, 272, 273, 296, 300, 329, 333, 355, 375, 384, 412, 414, 440, 443, 464, 476, 483, 511, 518, 519, 582, 586, 609, 653, 657, 676], "ζ = 1": [90, 94, 113, 122, 126, 150, 192, 223, 227, 234, 243, 249, 269, 274, 315, 335, 348, 369, 393, 394, 399, 409, 415, 449, 453, 464, 487, 487, 522, 523, 580, 594, 598, 663, 667, 673]}, "(0, ζ, 0)": {"ζ = 0": [0, 0, 0, 102, 123, 156, 182, 194, 198, 238, 242, 296, 296, 300, 307, 313, 313, 325, 337, 430, 451, 455, 481, 481, 484, 485, 507, 509, 526, 532, 539, 540, 634, 640, 655, 676], "ζ = 1/2*": [63, 79, 99, 119, 124, 164, 176, 187, 209, 238, 244, 263, 266, 312, 314, 318, 328, 351, 358, 398, 435, 441, 451, 471, 472, 480, 496, 508, 514, 518, 539, 567, 639, 653, 657, 675], "ζ = 1": [90, 94, 113, 122, 126, 150, 192, 223, 227, 234, 243, 249, 269, 274, 315, 335, 348, 369, 393, 394, 399, 409, 415, 449, 453, 464, 487, 487, 522, 523, 580, 594, 598, 663, 667, 673]}, "(0, 0, ζ)": {"ζ = 0": [0, 0, 0, 102, 123, 156, 156, 194, 198, 238, 242, 296, 296, 297, 300, 307, 313, 314, 325, 423, 450, 455, 481, 481, 484, 485, 507, 509, 526, 532, 539, 540, 634, 640, 655, 667], "ζ = 1/4*": [52, 52, 102, 102, 135, 172, 173, 195, 197, 239, 240, 292, 292, 296, 302, 307, 308, 321, 321, 405, 457, 461, 477, 479, 481, 481, 508, 512, 524, 525, 539, 540, 635, 641, 651, 674], "ζ = 1/2": [67, 67, 102, 114, 175, 191, 192, 194, 199, 234, 246, 287, 288, 298, 299, 303, 313, 317, 324, 385, 452, 458, 478, 478, 479, 480, 517, 518, 520, 522, 540, 542, 634, 640, 646, 680]}}, "density_of_states": {"bin_width_cm-1": 40, "percent_of_modes": [0, 1, 8, 7, 5, 7, 7, 8, 8, 3, 7, 13, 7, 3, 3, 2, 9]}, "mean_frequency_cm-1": 365, "mean_frequency_by_element_cm-1": {"Mg": 286, "Hf": 154, "Zr": 221, "N": 500}, "debye_temperature_of_the_mean_frequency_K": 701, "widest_gap_cm-1": 0, "zero_point_energy_meV_per_atom": 68.0, "vibrational_free_energy_meV_per_atom": {"50 K": 68, "100 K": 67, "200 K": 59, "298 K": 45, "600 K": -36, "1000 K": -199}, "vibrational_entropy_J_per_K_mol_atoms": {"50 K": 0.8, "100 K": 3.7, "200 K": 10.9, "298 K": 17.7, "600 K": 32.6, "1000 K": 44.8}, "isochoric_heat_capacity_J_per_K_mol_atoms": {"50 K": 2.1, "100 K": 6.7, "200 K": 14.7, "298 K": 18.9, "600 K": 23.1, "1000 K": 24.3}, "isochoric_specific_heat_at_298_K_J_per_g_K": 0.376, "mean_on_site_force_constant_N_per_m": {"Mg": 126, "Hf": 319, "Zr": 318, "N": 215}, "rms_displacement_along_one_axis_at_298_K_Å": {"Mg": 0.073, "Hf": 0.054, "Zr": 0.056, "N": 0.061}, "rms_displacement_along_one_axis_at_0_K_Å": {"Mg": 0.051, "Hf": 0.027, "Zr": 0.032, "N": 0.051}, "rms_displacement_by_axis_at_298_K_Å": {"Mg": {"a": 0.077, "b": 0.077, "c": 0.068}, "Hf": {"a": 0.051, "b": 0.051, "c": 0.06}, "Zr": {"a": 0.052, "b": 0.052, "c": 0.061}, "N": {"a": 0.061, "b": 0.061, "c": 0.062}}}, "structure": {"cell": {"a": 5.529, "b": 9.576, "c": 5.443, "beta": 109.79}, "sites": [["Mg", "2a", 0, 0, 0], ["Mg", "4g", 0, 0.333, 0], ["Hf", "4h", 0, 0.1667, 0.5], ["Zr", "2d", 0, 0.5, 0.5], ["N", "4i", 0.2437, 0, 0.7377], ["N", "8j", 0.2468, 0.3322, 0.7372]], "relaxed_in": "r²SCAN", "starting_structure": "a calculated one from the Alexandria database"}, "ground_state": {"method": "r²SCAN", "program": "dft", "energy_above_hull_meV_per_atom": 13, "magnetic_order": "none"}, "notes_on_the_results": {"notes": ["The zone's boundary is listed only where a wave doubles the cell. The softest mode there has 78% of its kinetic energy on Hf and 18% on Zr.", "The spectrum has no gap wider than 6 cm⁻¹."]}, "run_times": {"this_property": ["r²SCAN single point, 27 runs (12 atoms, 192 k-points): 25 to 40 s each on 4 vCPUs, summing to 15 min.", "r²SCAN single point, 72 runs (24 atoms, 96 k-points): 11 to 33 s each on 16 vCPUs (AMD EPYC), summing to 25 min.", "r²SCAN DFPT permittivity and Born charges with their ground state (12 atoms, 5×5×5 k-mesh, further k-points of its own for the field's response): 28 s on 16 vCPUs (AMD EPYC).", "phonopy, phonon spectrum and thermal properties from given force constants (12 atoms): 4 s on 4 vCPUs (AMD EPYC).", "phonopy, phonon density of states from given force constants (12 atoms): 3 s on 4 vCPUs (AMD EPYC).", "phonopy, phonon dispersion from given force constants (12 atoms): 2 s on 4 vCPUs (AMD EPYC).", "Together these used 7.7 vCPU-hours."]}}